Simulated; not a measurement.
{"fragment": "Cu(CH3C(O)CHC(CH2)O)", "formula": "CuC5H6O2", "face": "θ-CuAl₂(101)", "about": "Part of a network of reactions for the thermal atomic layer deposition of CuAl2 on itself. The slab was cut from the crystal at rev-vdW-DF2's lattice (a = 6.044, c = 4.870 Å), and is 6.3 Å thick, with its lowest 42% of atoms held and Al and Cu outermost. In rev-vdW-DF2 its surface energy is 20% above that of the lowest face that was tried, (001), at chemical potentials midway between those of the film's equilibria with its two neighbouring solids. In rev-vdW-DF2's tests of this slab with Cl, CO and an adatom, a finer k-mesh than the energies' moved an energy of adsorption by up to 0.03 eV (2.5%), a wider cell (where the site was the same) by 0.01 eV (1.1%), and more held layers by 0.11 eV (10.4%), where the percentages are of those energies' mean size. By rev-vdW-DF2's static energies this ending would take up more Al even at the film's Al-poor limit, so a lone fragment here binds to a face that would probably be partly covered. The film is taken to be this form of the crystal, though it may grow in another, or be amorphous.", "method": "Plane-wave PAW DFT. rev-vdW-DF2 made the structures and vibrations, from starts that learned potentials proposed, and r²SCAN+rVV10, optB88-vdW and RPBE are single points on those structures. optB88-vdW is close kin to rev-vdW-DF2, so their agreement shows little, and RPBE has no dispersion, so it binds large fragments too weakly. A star marks what is adsorbed. Each fragment is alone in its cell on a clean face, where a film that grows is crowded and rough. Energies are electronic, with no zero-point energy unless they say so. The slab is Al48Cu24, with its lowest 30 atoms held, in a cell of 1.41 nm² by 25 Å, with a dipole correction. Its k-mesh is 2×2 shifted for structures and 3×3 shifted for energies, which are extrapolated from a Gaussian smearing of 0.2 eV. Each energy had a search for lower electronic states. rev-vdW-DF2's also tested for a magnet, and the other methods have spin only where it found one. Free molecules and solids were relaxed in rev-vdW-DF2 too, in cells and meshes of their own, and each method has one cutoff for them and the slab. Atoms count as bonded within 1.22 times the sum of their covalent radii plus 0.1 Å, and hollows of different stacking aren't told apart. Wavenumbers are with the slab held still, so by the reduced mass the stretch of a bond to one of its atoms is too low, by up to about half where that atom is much the lighter.", "search": "The learned potential PET-MAD relaxed 112 starts, which were made by docking it at random sites. It then tried 96 changes to the lowest. Another learned potential relaxed 144 more starts. DFT relaxed 5 of the proposed structures.", "known_errors": ["Against 9 binding energies of H, O and small molecules on Ru, Rh and Ir, derived from measurements, the mean absolute error was 0.33 eV (29% of the mean size) in rev-vdW-DF2, 0.49 (43%) in r²SCAN+rVV10, 0.33 (29%) in optB88-vdW and 0.29 (25%) in RPBE. In rev-vdW-DF2, all of them were too strong. RPBE's error is mostly that of NH₃ and two alkanes, which it binds too weakly or not at all. In rev-vdW-DF2, 7 differences between them of over 0.2 eV (0.61 on average) were 25% off, and 100% had the right sign. So rev-vdW-DF2 missed our pass mark (0.2 eV and 25%, with differences under 50% off and 85% right in sign). Trends between faces are barely tested. No measured case had a halogen, a precursor or a large ligand, or was on Mo or a compound.", "In all 26 whole reactions that were checked against tabulated enthalpies (of metal halides, carbonyls and RuO₄), all four methods put the way from the gaseous precursor to the film too far uphill, by a mean 1.6 to 1.9 eV a molecule (47% to 57% of the mean size). Their spread doesn't show this error, and how it's shared among the steps is unknown.", "A random 75 early fragments were searched again, about three times as hard and from another seed. In rev-vdW-DF2 that found a state over 0.1 eV lower (3% of a mean formation energy) in 6 of them, by at most 0.8 eV. The larger ones among them had had about 50 to 65 starts on PET-MAD, where later ones have 112."], "first_starts_that_became_something_else_on_PET-MAD": {"Cu* + CH3C(O)CHC(CH2)O*": 18}, "formation_energy_eV": {"reaction": "Cu(solid) + 5 CH4(g) + 2 H2O(g) → Cu(CH3C(O)CHC(CH2)O)* + 9 H2(g)", "rev-vdW-DF2": 4.11, "r²SCAN+rVV10": 4.76, "optB88-vdW": 3.81, "RPBE": 6.05, "range": "2.24 eV, 48% of their mean size (0.95 eV without RPBE)", "signs": "agree"}, "in_rev-vdW-DF2": {"bonded": "Cu to 5 Al and 1 Cu; C to 1 Al; O to 1 Al (×2)", "bonds_to_the_slab_Å": {"Cu1–Al(s)": [2.34, 2.5, 2.52, 2.74, 2.82], "Cu1–Cu(s)": [2.59], "C2–Al(s)": [2.22], "O6–Al(s)": [1.87], "O14–Al(s)": [1.84]}, "own_bonds_Å": {"C2–C5": 1.41, "Cu1–O6": 2.05, "C5–O6": 1.35, "C5–C7": 1.42, "C7–C9": 1.39, "C9–C10": 1.49, "C9–O14": 1.31}, "bader_charge_e": -2.51, "bader_charges_e": {"Cu1": -0.8, "C2": -0.43, "C5": 0.54, "O6": -1.31, "C7": -0.05, "C9": 0.68, "C10": 0.01, "O14": -1.33}, "work_function_eV": {"clean": 4.6, "with_it": 4.15}, "d_band_centre_of_the_bonded_atoms_when_clean_eV": -3.3, "largest_move_of_a_slab_atom_Å": 0.64, "poses_and_their_eV_above_it_on_the_structures_mesh": [["Cu to 5 Al and 1 Cu; C to 1 Al; O to 1 Al (×2)", 0.0], ["Cu to 5 Al and 1 Cu; C to 1 Al; O to 1 Al (×2)", 0.06], ["Cu to 4 Al and 2 Cu; O to 2 Al; O to 1 Al", 0.08], ["Cu to 5 Al and 1 Cu; C to 1 Al; O to 1 Al (×2)", 0.13]], "structure_Å": "Cu1 0.00 0.00 0.23; C2 1.34 -2.14 2.08; H3 1.75 -1.13 2.21; H4 1.92 -2.93 2.57; C5 -0.07 -2.24 2.18; O6 -0.80 -1.23 1.66; C7 -0.74 -3.38 2.69; H8 -0.14 -4.09 3.26; C9 -2.10 -3.62 2.56; C10 -2.78 -4.74 3.28; H11 -3.12 -5.49 2.55; H12 -2.12 -5.22 4.01; H13 -3.68 -4.36 3.79; O14 -2.87 -2.91 1.77; Al(s) 0.56 0.25 -2.02; Al(s) -1.58 1.74 -0.60; Al(s) 1.52 -2.25 -0.13; Cu(s) 2.53 0.16 -0.31; Al(s) 1.15 2.23 0.01; Al(s) -2.21 -1.73 0.53"}, "doubts": ["Some of these results are doubtful; see the notes after them."], "notes_on_the_results": {"doubts": ["In DFT 1 of its 5 starts didn't stay whole, and the lowest of those became Cu* + CH3C(O)CHC(CH2)O*, so this minimum may be a high and short-lived one, whose energy is no guide to how strongly the face binds it."]}, "run_times": ["a search for a fragment's poses with the learned potential PET-MAD (86 atoms): 673 s on 16 vCPUs (Intel Xeon).", "relaxations with a learned potential, and not DFT (86 atoms): 33 s on one shared H100.", "rev-vdW-DF2 relaxation of a slab, 6 runs (72 to 86 atoms): 53 to 427 s each on 16 vCPUs (AMD EPYC, Intel Xeon).", "rev-vdW-DF2 single point on a slab, with a search for lower electronic states, 4 runs (72 to 86 atoms): 18 to 295 s each on 16 vCPUs (AMD EPYC, Intel Xeon).", "r²SCAN+rVV10 single point on a slab, with a search for lower electronic states, 2 runs (72 to 86 atoms): 139 to 322 s each on 16 vCPUs (AMD EPYC, Intel Xeon).", "optB88-vdW single point on a slab, with a search for lower electronic states, 2 runs (72 to 86 atoms): 32 to 47 s each on 16 vCPUs (AMD EPYC, Intel Xeon).", "RPBE single point on a slab, with a search for lower electronic states, 2 runs (72 to 86 atoms): 27 to 41 s each on 16 vCPUs (AMD EPYC).", "rev-vdW-DF2 force constants of an adsorbate by finite differences in the DFT code, 3 runs (86 atoms): 677 to 791 s each on 16 vCPUs (AMD EPYC, Intel Xeon)."]}